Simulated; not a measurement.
{"formula": "KIO2Cl2", "space_group": "Cmcm", "property": "Bader charges", "method": {"name": "r²SCAN+rVV10, with Bader's analysis of the density", "program": "our DFT code", "known_error": "In our tests on over 100 crystals, our DFT code's and VASP's mean charges of an element differed by 0.01 e in the median, and by about 0.3 e at most, in perchlorates, where our DFT code's match a calculation with all the electrons."}, "notes": ["A Bader charge is not an oxidation state: in a salt it's usually smaller, and in an alloy it also counts how the atoms share the space.", "Our own script averages the atoms' charges, and gives any maximum of the density on a bond between two like atoms of a non-metal or metalloid to those atoms.", "The values leave out spin–orbit coupling.", "The remaining notes are on the crystal's structure and ground state.", "The gap of a halide in r²SCAN+rVV10 is typically 25 to 35% too narrow, by our tests."], "values": {"mean_charges_e": {"K": 0.87, "I": 2.44, "Cl": -0.57, "O": -1.08}, "mean_basin_volumes_Å3": {"K": 20.5, "I": 19.1, "Cl": 34.8, "O": 18.8}}, "structure": {"cell": {"a": 9.764, "b": 7.912, "c": 7.811}, "sites": [["K", "4a", 0, 0, 0], ["I", "4c", 0, 0.4658, 0.25], ["Cl", "8g", 0.2403, 0.9947, 0.25], ["O", "8f", 0, 0.3252, 0.0714]], "relaxed_in": "r²SCAN+rVV10", "starting_structure": "a calculated one from the Open Quantum Materials Database"}, "ground_state": {"method": "r²SCAN+rVV10", "program": "our DFT code", "energy_above_hull_meV_per_atom": 56, "magnetic_order": "none"}, "notes_on_the_results": {"notes": ["The basins leave out 3% of the cell, where the density is under 0.001 electrons per bohr³."]}, "run_times": {"this_property": ["Our DFT code, r²SCAN+rVV10 single point with Bader charges (12 atoms, 128 k-points): 48 s on 4 vCPUs (Intel Xeon)."]}}